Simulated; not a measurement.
{"formula": "Ga2SeS2", "space_group": "I4_1md", "property": "relaxed structure and formation energy", "method": {"name": "r²SCAN+rVV10", "program": "dft", "known_error": "On compounds with a large volume per atom in our tests, it missed measured formation enthalpies by 0.06 eV per atom and volumes by 1.7% on average. Its competing phases and elements may have used any of our builds. Put on one zero, their energies agreed within 0.13 meV per atom in nine of ten, but about one magnetic run in fifty ended in another state."}, "notes": ["A learned potential took the relaxation's first steps, and DFT finished it. No distortion of lower symmetry was looked for, except any that an order of spins or orbitals brings, so the crystal may be unstable against one.", "The hull is built from a list of measured and predicted phases of these elements, in the same method. Most of those were relaxed by a learned potential and then loosely by DFT, which in a few left the potential's cell as it was.", "The formation energy is relative to α-Ga, trigonal Se and orthorhombic S₈.", "Our list of phases has no other structure of this formula, so none was compared.", "The gap in r²SCAN+rVV10 is typically 20 to 30% too narrow, by our tests."], "values": {"formation_energy_eV_per_atom": -0.766, "energy_above_hull_meV_per_atom": 9, "cohesive_energy_eV_per_atom": 3.75, "band_gap_eV": 2.89, "gap_is_direct": false, "least_direct_gap_eV": 2.91, "density_g_per_cm3": 3.86, "volume_Å3_per_atom": 24.32, "magnetic_order": "none", "dimensions_of_bonding": 3, "is_polar": true, "nearest_neighbours_Å": {"Ga–S": 2.28, "Ga–Se": 2.35}, "neighbours": {"Ga": "3 S (1 at 2.28 and 2 at 2.34 Å) and 1 Se at 2.35 Å [GaS₃Se tetrahedron, angles 93 to 124°]", "Se": "2 Ga at 2.35 Å (104° apart)", "S": "3 Ga (1 at 2.28 and 2 at 2.34 Å)"}, "shortest_distances_of_other_pairs_Å": {"Ga–Ga": 3.14}, "lowest_mixture_of_other_formulas": [{"formula": "Ga2S3", "space_group": "Cc", "share_of_atoms": 0.667, "formation_energy_eV_per_atom": -0.816, "structure_is_from": "the Materials Project"}, {"formula": "Ga2Se3", "space_group": "Cc", "share_of_atoms": 0.333, "formation_energy_eV_per_atom": -0.694, "structure_is_from": "the Materials Project"}], "energy_above_that_mixture_meV_per_atom": 9}, "structure": {"cell": {"a": 6.854, "c": 10.354}, "sites": [["Ga", "8b", 0, 0.2292, 0], ["Se", "4a", 0, 0, 0.6108], ["S", "8b", 0, 0.252, 0.2198]], "relaxed_in": "r²SCAN+rVV10", "before_relaxation": {"source": "a calculated one from the Open Quantum Materials Database", "space_group": "I4_1md", "cell": {"a": 6.964, "c": 10.496}, "sites": [["Ga", "8b", 0, 0.2301, 0], ["Se", "4a", 0, 0, 0.6116], ["S", "8b", 0, 0.255, 0.2191]]}}, "notes_on_the_results": {"notes": ["Through its 1 Se and 3 S, Ga shares an edge with 1 Ga, and corners with 5 Ga (Ga–S/Se–Ga 101 to 104°).", "The relaxed crystal is itself among the listed phases, one built by analogy with a form of Ga₂TeS₂.", "No moments survive from a start with parallel spins.", "The band gap is indirect, from Γ to the zone-boundary point k = (0.5, 0, 0.5). The least direct gap lies at Γ. Here k is in the reciprocal axes of the conventional cell."]}, "run_times": {"relaxation_and_ground_state": ["The learned potential PET-MAD, first guess at the structure, which DFT may not use (10 atoms): 14 s on 4 vCPUs (Intel Xeon).", "r²SCAN+rVV10 single point, 2 runs (10 atoms): 16 s (75 k-points, spin-polarised) and 17 s (200 k-points) on 4 vCPUs (AMD EPYC).", "r²SCAN+rVV10 relaxation (10 atoms, 75 k-points, 6 steps): 18 s on 4 vCPUs (AMD EPYC).", "r²SCAN+rVV10 single point with band energies, 2 runs (10 atoms, 75 k-points): 12 s (bands at 18 k-points) and 21 s (bands at 42 k-points) on 4 vCPUs (AMD EPYC).", "Together these used 6.5 vCPU-minutes."]}}